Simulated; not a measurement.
{"formula": "Ca2Pd3AgAl4", "space_group": "P-4m2", "property": "relaxed structure and formation energy", "method": {"name": "r²SCAN", "program": "dft", "known_error": "On alloys and other crystals with few anions or none in our tests, it missed measured formation enthalpies by 0.05 eV per atom and volumes by 1.5% on average. Its competing phases and elements may have used any of our builds. Put on one zero, their energies agreed within 0.13 meV per atom in nine of ten, but about one magnetic run in fifty ended in another state."}, "notes": ["A learned potential took the relaxation's first steps, and DFT finished it. No distortion of lower symmetry was looked for, except any that an order of spins or orbitals brings, so the crystal may be unstable against one.", "The hull is built from a list of measured and predicted phases of these elements, in the same method. Most of those were relaxed by a learned potential and then loosely by DFT, which in a few left the potential's cell as it was.", "In our tests the cohesive energies of 22 transition metals missed by 0.4 eV per atom on average, and a compound carries its elements' errors in proportion.", "The states at the Fermi level are averaged over about 0.1 eV.", "A label such as Pd1 counts that element's sites, in the structure's order.", "Our list of phases has no other structure of this formula, so none was compared."], "values": {"formation_energy_eV_per_atom": -0.659, "energy_above_hull_meV_per_atom": 76, "cohesive_energy_eV_per_atom": 4.03, "band_gap_eV": 0.0, "states_at_fermi_level_per_eV_per_atom": 0.48, "unenhanced_sommerfeld_coefficient_mJ_per_K2_per_mol_of_atoms": 1.12, "density_g_per_cm3": 5.29, "volume_Å3_per_atom": 19.33, "magnetic_order": "none", "dimensions_of_bonding": 3, "is_polar": false, "nearest_neighbours_Å": {"Pd–Al": 2.46, "Ag–Al": 2.55, "Ca–Pd": 3.32}, "neighbours": {"Ca": "6 Pd (2 at 3.32 and 4 at 3.35 Å), 2 Ag at 3.32 Å and 8 Al (4 at 3.33 and 4 at 3.35 Å)", "Pd1": "4 Al at 2.55 Å, 4 Ag at 3.10 Å and 4 Ca at 3.32 Å [distorted cuboctahedron]", "Pd2": "5 Al (1 at 2.46 and 4 at 2.53 Å) and 4 Ca at 3.35 Å", "Ag": "4 Al at 2.55 Å, 4 Pd at 3.10 Å and 4 Ca at 3.32 Å [distorted cuboctahedron]", "Al1 and Al2": "4 Pd at 2.53 Å, 4 Al at 3.10 Å and 4 Ca at 3.35 Å", "Al3": "3 Pd (1 at 2.46 and 2 at 2.55 Å), 2 Ag at 2.55 Å and 4 Ca at 3.33 Å"}, "lowest_mixture_of_other_formulas": [{"formula": "CaPd2Al3", "space_group": "P6/mmm", "share_of_atoms": 0.7, "formation_energy_eV_per_atom": -0.808}, {"formula": "CaAg2", "space_group": "Imma", "share_of_atoms": 0.15, "formation_energy_eV_per_atom": -0.28, "structure_is_from": "the Materials Project"}, {"formula": "Ca2Pd2Al", "space_group": "C2/c", "share_of_atoms": 0.083, "formation_energy_eV_per_atom": -0.787, "structure_is_from": "the Materials Project"}, {"formula": "PdAl", "space_group": "P2_13", "share_of_atoms": 0.067, "formation_energy_eV_per_atom": -0.926, "structure_is_from": "the Materials Project"}], "energy_above_that_mixture_meV_per_atom": 76}, "structure": {"cell": {"a": 4.39, "c": 10.031}, "sites": [["Ca", "2g", 0, 0.5, 0.2478], ["Pd", "1a", 0, 0, 0], ["Pd", "2g", 0, 0.5, 0.6264], ["Ag", "1b", 0.5, 0.5, 0], ["Al", "1c", 0.5, 0.5, 0.5], ["Al", "1d", 0, 0, 0.5], ["Al", "2g", 0, 0.5, 0.8715]], "relaxed_in": "r²SCAN", "before_relaxation": {"source": "a calculated one from the Alexandria database", "space_group": "P-4m2", "cell": {"a": 4.426, "c": 10.063}, "sites": [["Ca", "2g", 0, 0.5, 0.2479], ["Pd", "1a", 0, 0, 0], ["Pd", "2g", 0, 0.5, 0.6256], ["Ag", "1b", 0.5, 0.5, 0], ["Al", "1c", 0.5, 0.5, 0.5], ["Al", "1d", 0, 0, 0.5], ["Al", "2g", 0, 0.5, 0.871]]}}, "notes_on_the_results": {"notes": ["The formation energy is relative to fcc Ca, fcc Pd (ferromagnetic in r²SCAN, unlike the real metal; the moments lower that metal by about 10 meV per Pd atom), fcc Ag and fcc Al.", "No lower state came from starting with parallel spins."]}, "run_times": {"relaxation_and_ground_state": ["The learned potential PET-MAD, first guess at the structure, which DFT may not use (10 atoms): 19 s on 4 vCPUs (AMD EPYC).", "r²SCAN single point, 5 runs (10 atoms): from 13 s (192 k-points, light settings) to 27 s (486 k-points) on 4 vCPUs (AMD EPYC), summing to 1.7 min.", "r²SCAN relaxation (10 atoms, 196 k-points, 5 steps): 20 s on 4 vCPUs (AMD EPYC).", "r²SCAN single point with band energies (10 atoms, 256 k-points, bands at 126 k-points): 12 s on 16 vCPUs (AMD EPYC).", "Together these used 13 vCPU-minutes."]}}